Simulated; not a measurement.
{"material": "PdBi₂ on AlGaN₂(10-10)", "family": "contacts to nitride semiconductors", "design": {"semiconductor": "AlGaN2", "face": "(10-10)", "contact": "PdBi2"}, "name": "PdBi₂ on AlGaN₂(10-10)", "semiconductor": "AlGaN2", "semiconductor_face": "(10-10)", "contact": "PdBi2", "contact_structure": "relaxed from COD 9012855", "contact_space_group": "C2/m", "spin": "none, so any magnetic order is left out", "terminating_element": null, "segregated_element": null, "method": "Periodic cells of alternating semiconductor and contact, each with two interfaces and its own orientation of the contact, which takes the strain. The learned potential PET-MAD chose each cell's endings and arrangement. Our DFT code then relaxed all but the semiconductor's middle in r²SCAN (PAW, 480 eV). A barrier joins r²SCAN's Fermi level to the bulk's HSE06 band edges through the electrostatic potential in that middle, with spin–orbit coupling in the valence edge. It is the named face's, and the interface energy is the mean of that face's and the opposite one's. The interface energy is against the bulk semiconductor and the strained contact, whose strain energy is the learned potential's, at the chemical potentials given, which are in the middle of any range that is left free, and against the pure element for any added atoms. That with no reservoir has each cell at the potentials that favour it least, of those that the two crystals allow with the difference between the two mixed elements held as given. A relaxation has settled once its forces are under 0.12 eV/Å and the next step promises under 0.03 eV, or once they are under 0.35 eV/Å and two steps have gained under 0.03 eV.", "check_against_measurements": {"summary": "This method failed its comparison with measurements on such contacts. Against published electron barriers of 13 contacts on GaN and AlN, it was 1.16 eV off (root mean square), though studies of n-type and p-type layers differ by more than that among themselves. Within one study, the difference between two contacts was 1.00 eV off, which is worse than the 0.42 eV of predicting none. AlGaN₂, BN, most compounds and interface energies are unchecked. That comparison came before the search was made to favour stoichiometric faces, and a rerun of most of its cases was still worse than predicting none. The calculated gaps of GaN and AlN are 3.15 and 5.61 eV, against a measured 3.43 (Liu et al., MRS Proceedings) and 6.02 (Physical Review B 82, 075208, 2010). So these values are this method's, and aren't known to be a real contact's.", "properties": {}}, "notes": ["this face is nonpolar, but the ordered crystal's two sides differ, so the barrier is one side's, and is rough, as the potential's slope in the semiconductor's middle is followed in a straight line to the face", "every interface is clean and at 0 K; the search lets the outer 3 to 4 Å of each crystal mix, which for a reactive metal can take up most or all of the contact, as that may be only 11 Å thick", "the search is short and can miss the lowest arrangement, and the barriers have no image lowering or band bending", "the k-mesh is shifted to leave out the zone's centre, so states at a band's very edge aren't sampled; a negative barrier means that the Fermi level lies in the band, and its size is rough", "VASP supplied the band edges' small steps from the k-mesh to the true extrema, and the spin–orbit shift", "the two mixed elements' chemical potentials differ as the energies of formation of AlN and GaN do, or as nearly as the contact allows", "in choosing the cells, any more or less N than a stoichiometric face has was priced at whichever end of the semiconductor's range of chemical potentials favours it least", "AlGaN₂ is an ordered crystal, which stands for the alloy with equal parts"], "electron_barrier_eV": 1.94, "hole_barrier_eV": 2.24, "hse06_band_gap_eV": 4.18, "interface_energy_J_per_m2": 1.74, "interface_energy_with_no_reservoir_J_per_m2": 1.88, "values_are": "means over the cells", "cells_without_a_result": 0, "barrier_standard_error_eV": 0.19, "barrier_standard_error_is": "from the 0.27 eV by which such a contact's cells usually scatter", "chemical_potentials_against_the_elements_eV": {"Al": -2.6, "Ga": -0.65, "N": -0.65, "Pd": -0.3, "Bi": -0.15}, "cells": [{"contact_face": "(20-1)", "contact_strains_percent": [5.3, -6.4], "area_angstrom2": 64.1, "formula": "Al36Bi22Ga36N72Pd14", "electron_barrier_eV": 1.89, "hole_barrier_eV": 2.29, "interface_energy_J_per_m2": 1.74, "rough_electron_barrier_at_the_opposite_face_eV": 1.54, "k_mesh": [4, 4, 1], "largest_force_eV_per_angstrom": 0.119, "relaxation_settled": true, "thickest_mixed_layer_angstrom": 0.0, "contact_atoms": 36, "contact_atoms_over_3.6_angstrom_from_the_semiconductors": 22, "structure_from_the_learned_potential": {"lattice_angstrom": [[6.291, 5.098, 0.0], [-6.291, 5.098, 0.0], [-1.55, 2.749, 39.151]], "species": ["Bi", "Bi", "Bi", "Bi", "Pd", "Bi", "Pd", "Pd", "Bi", "Bi", "Bi", "Bi", "Pd", "Pd", "Al", "N", "N", "N", "Al", "Al", "Al", "N", "N", "N", "Ga", "N", "Ga", "Ga", "Ga", "N", "Al", "N", "N", "Al", "Al", "N", "N", "Al", "N", "N", "N", "N", "Ga", "Ga", "Ga", "Ga", "Al", "N", "Al", "N", "Al", "N", "Al", "N", "Ga", "N", "Ga", "N", "Ga", "N", "Ga", "N", "Al", "N", "Al", "N", "Al", "N", "Al", "N", "Ga", "N", "Ga", "N", "Ga", "N", "Ga", "N", "Al", "N", "Al", "N", "Al", "N", "Al", "N", "Ga", "N", "Ga", "N", "Ga", "N", "Ga", "N", "Al", "N", "Al", "N", "Al", "N", "Al", "N", "Ga", "N", "Ga", "N", "Ga", "N", "Ga", "N", "Al", "N", "Al", "N", "Al", "N", "Al", "N", "Ga", "N", "Ga", "N", "Ga", "N", "Ga", "N", "Al", "Al", "Al", "Al", "N", "N", "N", "N", "N", "N", "Ga", "N", "N", "Ga", "Ga", "Ga", "Al", "Al", "N", "Al", "Al", "N", "N", "N", "N", "N", "N", "N", "Ga", "Ga", "Ga", "Ga", "Pd", "Bi", "Bi", "Bi", "Pd", "Pd", "Bi", "Bi", "Pd", "Pd", "Bi", "Bi", "Bi", "Bi", "Pd", "Pd", "Bi", "Bi", "Bi", "Bi", "Pd", "Pd"], "cartesian_positions_angstrom": [[-1.852, 6.788, -17.385], [1.015, 4.442, -17.372], [-5.45, 5.763, -17.07], [-2.247, 3.237, -17.06], [2.361, 2.619, -15.799], [3.974, 4.983, -15.483], [-0.866, 5.074, -15.412], [-6.021, 5.33, -14.041], [-3.206, 5.744, -13.969], [0.172, 2.952, -13.685], [-0.312, 7.772, -13.58], [3.122, 7.571, -13.571], [1.319, 5.489, -13.54], [3.2, 3.431, -13.341], [0.01, 10.175, -11.379], [-0.014, 8.302, -11.342], [-0.007, 3.227, -11.344], [-3.154, 3.217, -11.348], [3.097, 5.061, -11.262], [0.067, 5.082, -11.26], [-3.138, 5.073, -11.22], [3.139, 3.219, -11.229], [4.719, 5.688, -10.508], [-1.537, 5.68, -10.46], [-1.572, 2.538, -10.477], [-4.735, 5.676, -10.448], [1.56, 2.534, -10.453], [1.563, 7.654, -10.451], [-1.576, 7.643, -10.435], [1.581, 5.712, -10.368], [4.721, 5.098, -8.628], [-1.575, 3.202, -8.654], [1.57, 8.312, -8.635], [-1.56, 5.093, -8.6], [-4.729, 5.101, -8.6], [1.56, 3.198, -8.626], [-1.565, 8.304, -8.624], [1.577, 5.088, -8.566], [-3.143, 5.677, -7.734], [-0.009, 0.582, -7.727], [3.158, 5.678, -7.72], [-0.001, 5.678, -7.708], [3.146, 7.645, -7.722], [-3.146, 7.646, -7.717], [-0.008, 2.544, -7.714], [0.003, 7.645, -7.708], [-0.001, 5.103, -5.884], [-0.003, 3.21, -5.908], [-3.144, 5.105, -5.896], [-3.145, 3.211, -5.914], [3.151, 5.104, -5.891], [3.145, 3.21, -5.909], [-0.002, 0.009, -5.894], [0.001, 8.311, -5.904], [-1.573, 2.55, -4.994], [4.718, 5.681, -4.994], [1.573, 7.647, -4.994], [1.573, 5.681, -4.994], [1.573, 2.55, -4.994], [-4.718, 5.681, -4.994], [-1.573, 7.647, -4.994], [-1.573, 5.681, -4.994], [1.573, 5.109, -3.178], [1.573, 3.217, -3.178], [-1.573, 5.109, -3.178], [-1.573, 3.217, -3.178], [4.718, 5.109, -3.178], [-1.573, 8.314, -3.178], [-4.718, 5.109, -3.178], [1.573, 8.314, -3.178], [0.0, 2.55, -2.27], [0.0, 0.584, -2.27], [-3.145, 2.55, -2.27], [3.145, 5.681, -2.27], [3.145, 2.55, -2.27], [-3.145, 5.681, -2.27], [0.0, 7.647, -2.27], [0.0, 5.681, -2.27], [3.145, 5.109, -0.454], [3.145, 3.217, -0.454], [0.0, 5.109, -0.454], [0.0, 3.217, -0.454], [0.0, 0.012, -0.454], [0.0, 8.314, -0.454], [-3.145, 5.109, -0.454], [-3.145, 3.217, -0.454], [1.573, 2.55, 0.454], [-4.718, 5.681, 0.454], [-1.573, 2.55, 0.454], [4.718, 5.681, 0.454], [-1.573, 7.647, 0.454], [-1.573, 5.681, 0.454], [1.573, 7.647, 0.454], [1.573, 5.681, 0.454], [4.718, 5.109, 2.27], [-1.573, 8.314, 2.27], [1.573, 5.109, 2.27], [1.573, 3.217, 2.27], [-4.718, 5.109, 2.27], [1.573, 8.314, 2.27], [-1.573, 5.109, 2.27], [-1.573, 3.217, 2.27], [3.145, 2.55, 3.178], [-3.145, 5.681, 3.178], [0.0, 2.55, 3.178], [0.0, 0.584, 3.178], [0.0, 7.647, 3.178], [0.0, 5.681, 3.178], [-3.145, 2.55, 3.178], [3.145, 5.681, 3.178], [0.0, 0.012, 4.994], [0.0, 8.314, 4.994], [3.145, 5.109, 4.994], [3.145, 3.217, 4.994], [-3.145, 5.109, 4.994], [-3.145, 3.217, 4.994], [0.0, 5.109, 4.994], [0.0, 3.217, 4.994], [-1.577, 7.65, 5.9], [-1.573, 5.684, 5.906], [1.574, 2.553, 5.9], [-4.715, 5.688, 5.897], [1.575, 7.649, 5.892], [1.57, 5.686, 5.896], [-1.572, 2.553, 5.904], [4.718, 5.688, 5.898], [1.571, 5.11, 7.698], [-4.71, 5.116, 7.699], [4.72, 5.118, 7.704], [-1.573, 5.108, 7.711], [1.576, 8.318, 7.717], [-1.586, 8.317, 7.73], [1.579, 3.218, 7.733], [-1.575, 3.214, 7.745], [0.014, 0.604, 8.588], [3.135, 5.688, 8.594], [-0.003, 7.639, 8.589], [0.0, 5.677, 8.615], [-3.141, 5.68, 8.623], [3.132, 7.649, 8.628], [0.013, 2.558, 8.631], [-3.15, 7.641, 8.647], [0.019, 10.211, 10.386], [3.14, 5.089, 10.39], [0.014, 8.335, 10.39], [0.003, 5.127, 10.43], [-3.142, 5.141, 10.439], [-0.0, 3.241, 10.496], [3.113, 3.206, 10.503], [-3.162, 3.247, 10.51], [4.72, 5.678, 11.15], [1.59, 5.728, 11.247], [-1.565, 5.788, 11.263], [-4.722, 5.709, 11.269], [-1.581, 2.473, 11.259], [1.522, 7.657, 11.35], [-1.531, 7.753, 11.38], [1.55, 2.548, 11.469], [4.641, 4.676, 13.085], [-1.38, 5.424, 13.51], [1.924, 5.39, 13.536], [-4.659, 5.077, 13.548], [0.272, 7.8, 13.661], [1.34, 2.722, 14.077], [-1.419, 2.238, 14.061], [-2.279, 8.025, 15.12], [2.488, 7.735, 15.429], [5.759, 5.144, 15.597], [0.855, 2.062, 17.007], [-2.377, 4.511, 17.01], [3.678, 6.007, 17.292], [0.612, 8.422, 17.312], [-1.178, 2.759, 18.808], [-4.331, 5.322, 18.819], [0.616, 5.008, 18.835], [-2.527, 7.588, 18.888], [2.639, 8.027, 20.183], [5.804, 5.514, 20.232], [-1.85, 5.186, 20.252], [1.311, 2.666, 20.293]]}, "structure_relaxed_in_r2scan": {"lattice_angstrom": [[6.291, 5.098, 0.0], [-6.291, 5.098, 0.0], [-1.4, 2.919, 39.131]], "species": ["Bi", "Bi", "Bi", "Bi", "Pd", "Bi", "Pd", "Pd", "Bi", "Bi", "Bi", "Bi", "Pd", "Pd", "Al", "N", "N", "N", "Al", "Al", "Al", "N", "N", "N", "Ga", "N", "Ga", "Ga", "Ga", "N", "Al", "N", "N", "Al", "Al", "N", "N", "Al", "N", "N", "N", "N", "Ga", "Ga", "Ga", "Ga", "Al", "N", "Al", "N", "Al", "N", "Al", "N", "Ga", "N", "Ga", "N", "Ga", "N", "Ga", "N", "Al", "N", "Al", "N", "Al", "N", "Al", "N", "Ga", "N", "Ga", "N", "Ga", "N", "Ga", "N", "Al", "N", "Al", "N", "Al", "N", "Al", "N", "Ga", "N", "Ga", "N", "Ga", "N", "Ga", "N", "Al", "N", "Al", "N", "Al", "N", "Al", "N", "Ga", "N", "Ga", "N", "Ga", "N", "Ga", "N", "Al", "N", "Al", "N", "Al", "N", "Al", "N", "Ga", "N", "Ga", "N", "Ga", "N", "Ga", "N", "Al", "Al", "Al", "Al", "N", "N", "N", "N", "N", "N", "Ga", "N", "N", "Ga", "Ga", "Ga", "Al", "Al", "N", "Al", "Al", "N", "N", "N", "N", "N", "N", "N", "Ga", "Ga", "Ga", "Ga", "Pd", "Bi", "Bi", "Bi", "Pd", "Pd", "Bi", "Bi", "Pd", "Pd", "Bi", "Bi", "Bi", "Bi", "Pd", "Pd", "Bi", "Bi", "Bi", "Bi", "Pd", "Pd"], "cartesian_positions_angstrom": [[-2.111, 6.727, -17.429], [0.945, 4.398, -17.452], [-5.463, 5.832, -16.982], [-2.269, 3.221, -17.065], [2.25, 2.758, -15.709], [4.028, 5.044, -15.553], [-0.888, 5.071, -15.465], [-5.98, 5.338, -14.004], [-3.119, 5.916, -13.935], [0.028, 2.918, -13.67], [-0.225, 7.749, -13.572], [3.027, 7.654, -13.612], [1.306, 5.425, -13.566], [3.313, 3.581, -13.327], [0.016, 10.176, -11.405], [-0.006, 8.292, -11.338], [-0.002, 3.243, -11.344], [-3.157, 3.22, -11.362], [3.106, 5.082, -11.262], [0.084, 5.104, -11.284], [-3.138, 5.085, -11.251], [3.148, 3.24, -11.221], [4.735, 5.697, -10.496], [-1.534, 5.682, -10.453], [-1.569, 2.551, -10.485], [-4.732, 5.674, -10.443], [1.565, 2.539, -10.471], [1.572, 7.656, -10.443], [-1.575, 7.645, -10.438], [1.588, 5.718, -10.348], [4.728, 5.104, -8.638], [-1.574, 3.204, -8.649], [1.573, 8.315, -8.624], [-1.557, 5.097, -8.612], [-4.726, 5.106, -8.611], [1.564, 3.199, -8.627], [-1.56, 8.309, -8.618], [1.579, 5.09, -8.569], [-3.139, 5.681, -7.73], [-0.004, 0.585, -7.721], [3.163, 5.679, -7.714], [0.0, 5.679, -7.7], [3.149, 7.644, -7.723], [-3.144, 7.647, -7.723], [-0.005, 2.545, -7.72], [0.005, 7.645, -7.709], [-0.002, 5.103, -5.887], [-0.002, 3.21, -5.906], [-3.144, 5.107, -5.901], [-3.144, 3.212, -5.91], [3.151, 5.105, -5.894], [3.145, 3.21, -5.907], [-0.002, 0.009, -5.898], [0.002, 8.311, -5.9], [-1.573, 2.55, -4.994], [4.718, 5.681, -4.994], [1.573, 7.647, -4.994], [1.573, 5.681, -4.994], [1.573, 2.55, -4.994], [-4.718, 5.681, -4.994], [-1.573, 7.647, -4.994], [-1.573, 5.681, -4.994], [1.573, 5.109, -3.178], [1.573, 3.217, -3.178], [-1.573, 5.109, -3.178], [-1.573, 3.217, -3.178], [4.718, 5.109, -3.178], [-1.573, 8.314, -3.178], [-4.718, 5.109, -3.178], [1.573, 8.314, -3.178], [0.0, 2.55, -2.27], [0.0, 0.584, -2.27], [-3.145, 2.55, -2.27], [3.145, 5.681, -2.27], [3.145, 2.55, -2.27], [-3.145, 5.681, -2.27], [0.0, 7.647, -2.27], [0.0, 5.681, -2.27], [3.145, 5.109, -0.454], [3.145, 3.217, -0.454], [0.0, 5.109, -0.454], [0.0, 3.217, -0.454], [0.0, 0.012, -0.454], [0.0, 8.314, -0.454], [-3.145, 5.109, -0.454], [-3.145, 3.217, -0.454], [1.573, 2.55, 0.454], [-4.718, 5.681, 0.454], [-1.573, 2.55, 0.454], [4.718, 5.681, 0.454], [-1.573, 7.647, 0.454], [-1.573, 5.681, 0.454], [1.573, 7.647, 0.454], [1.573, 5.681, 0.454], [4.718, 5.109, 2.27], [-1.573, 8.314, 2.27], [1.573, 5.109, 2.27], [1.573, 3.217, 2.27], [-4.718, 5.109, 2.27], [1.573, 8.314, 2.27], [-1.573, 5.109, 2.27], [-1.573, 3.217, 2.27], [3.145, 2.55, 3.178], [-3.145, 5.681, 3.178], [0.0, 2.55, 3.178], [0.0, 0.584, 3.178], [0.0, 7.647, 3.178], [0.0, 5.681, 3.178], [-3.145, 2.55, 3.178], [3.145, 5.681, 3.178], [0.0, 0.012, 4.994], [0.0, 8.314, 4.994], [3.145, 5.109, 4.994], [3.145, 3.217, 4.994], [-3.145, 5.109, 4.994], [-3.145, 3.217, 4.994], [0.0, 5.109, 4.994], [0.0, 3.217, 4.994], [-1.578, 7.648, 5.901], [-1.573, 5.684, 5.901], [1.573, 2.55, 5.904], [-4.714, 5.686, 5.894], [1.576, 7.647, 5.896], [1.57, 5.685, 5.892], [-1.573, 2.551, 5.909], [4.718, 5.687, 5.894], [1.569, 5.106, 7.7], [-4.712, 5.111, 7.704], [4.718, 5.116, 7.707], [-1.575, 5.105, 7.712], [1.576, 8.313, 7.714], [-1.591, 8.314, 7.722], [1.573, 3.214, 7.728], [-1.578, 3.211, 7.742], [0.011, 0.601, 8.584], [3.133, 5.688, 8.589], [-0.007, 7.634, 8.588], [-0.001, 5.677, 8.607], [-3.141, 5.68, 8.618], [3.132, 7.647, 8.644], [0.007, 2.553, 8.643], [-3.154, 7.637, 8.65], [0.008, 10.204, 10.391], [3.141, 5.087, 10.393], [-0.001, 8.33, 10.374], [0.0, 5.123, 10.431], [-3.136, 5.133, 10.443], [-0.009, 3.235, 10.49], [3.106, 3.201, 10.491], [-3.166, 3.24, 10.507], [4.716, 5.667, 11.16], [1.591, 5.736, 11.236], [-1.561, 5.781, 11.274], [-4.723, 5.701, 11.262], [-1.589, 2.473, 11.312], [1.505, 7.667, 11.349], [-1.541, 7.758, 11.402], [1.544, 2.547, 11.463], [4.58, 4.631, 13.084], [-1.329, 5.423, 13.533], [1.864, 5.486, 13.532], [-4.639, 5.168, 13.543], [0.268, 7.861, 13.633], [1.365, 2.791, 14.03], [-1.424, 2.213, 14.07], [-2.31, 8.01, 15.184], [2.428, 7.687, 15.428], [5.804, 5.04, 15.568], [0.83, 2.033, 16.93], [-2.458, 4.441, 16.969], [3.814, 6.004, 17.317], [0.62, 8.434, 17.392], [-1.1, 2.888, 18.77], [-4.293, 5.393, 18.843], [0.696, 5.128, 18.931], [-2.579, 7.641, 18.858], [2.734, 8.087, 20.223], [5.738, 5.443, 20.042], [-1.807, 5.244, 20.223], [1.248, 2.627, 20.304]]}}, {"contact_face": "(20-1)", "contact_strains_percent": [5.3, -6.4], "area_angstrom2": 64.1, "formula": "Al36Bi21Ga36N72Pd15", "electron_barrier_eV": 1.99, "hole_barrier_eV": 2.19, "interface_energy_J_per_m2": 1.75, "rough_electron_barrier_at_the_opposite_face_eV": 2.01, "k_mesh": [4, 4, 1], "largest_force_eV_per_angstrom": 0.091, "relaxation_settled": true, "thickest_mixed_layer_angstrom": 0.0, "contact_atoms": 36, "contact_atoms_over_3.6_angstrom_from_the_semiconductors": 21, "structure_from_the_learned_potential": {"lattice_angstrom": [[6.291, 5.098, 0.0], [-6.291, 5.098, 0.0], [3.838, -0.185, 38.637]], "species": ["Bi", "Bi", "Bi", "Bi", "Pd", "Bi", "Pd", "Pd", "Bi", "Pd", "Pd", "Bi", "Bi", "Pd", "N", "Al", "N", "N", "N", "Al", "Al", "Al", "Ga", "N", "Ga", "Ga", "N", "Ga", "N", "N", "N", "N", "Al", "N", "N", "Al", "Al", "Al", "N", "N", "N", "N", "Ga", "Ga", "Ga", "Ga", "Al", "N", "Al", "N", "Al", "N", "Al", "N", "Ga", "N", "Ga", "N", "Ga", "N", "Ga", "N", "Al", "N", "Al", "N", "Al", "N", "Al", "N", "Ga", "N", "Ga", "N", "Ga", "N", "Ga", "N", "Al", "N", "Al", "N", "Al", "N", "Al", "N", "Ga", "N", "Ga", "N", "Ga", "N", "Ga", "N", "Al", "N", "Al", "N", "Al", "N", "Al", "N", "Ga", "N", "Ga", "N", "Ga", "N", "Ga", "N", "Al", "N", "Al", "N", "Al", "N", "Al", "N", "Ga", "N", "Ga", "N", "Ga", "N", "Ga", "N", "Al", "Al", "Al", "Al", "N", "N", "N", "N", "N", "N", "N", "Ga", "N", "Ga", "Ga", "Ga", "Al", "Al", "Al", "N", "Al", "N", "N", "N", "N", "N", "N", "N", "Ga", "Ga", "Ga", "Ga", "Pd", "Pd", "Bi", "Bi", "Bi", "Pd", "Pd", "Bi", "Bi", "Pd", "Bi", "Bi", "Bi", "Bi", "Pd", "Pd", "Bi", "Bi", "Bi", "Bi", "Pd", "Pd"], "cartesian_positions_angstrom": [[-3.931, 3.456, -16.909], [-0.496, 0.906, -16.909], [-0.331, 4.556, -16.751], [-3.43, 7.066, -16.334], [-1.846, 2.706, -15.226], [2.801, 5.289, -15.21], [-5.029, 5.082, -14.964], [0.281, 5.378, -13.89], [-2.487, 5.115, -13.848], [3.316, 2.926, -13.614], [5.111, 5.501, -13.594], [-0.081, 8.046, -13.596], [0.444, 2.602, -13.514], [2.7, 6.997, -13.122], [3.153, 3.252, -11.409], [3.164, 5.125, -11.361], [0.002, 8.329, -11.328], [0.015, 3.21, -11.321], [-3.16, 3.173, -11.337], [0.011, 5.076, -11.298], [-0.046, 10.188, -11.256], [-3.153, 5.0, -11.149], [-1.604, 7.659, -10.49], [-4.736, 5.696, -10.457], [-1.58, 2.538, -10.473], [1.62, 2.572, -10.466], [1.57, 5.671, -10.436], [1.566, 7.621, -10.452], [-1.565, 5.688, -10.431], [4.704, 5.694, -10.399], [-1.576, 8.296, -8.648], [-1.569, 3.214, -8.642], [1.581, 5.091, -8.603], [1.582, 3.2, -8.636], [1.565, 8.31, -8.635], [-4.732, 5.101, -8.592], [-1.558, 5.101, -8.589], [4.706, 5.091, -8.588], [-3.147, 5.676, -7.725], [-0.007, 0.581, -7.714], [0.009, 5.678, -7.714], [3.141, 5.682, -7.709], [-0.001, 2.548, -7.724], [3.146, 7.649, -7.724], [-0.003, 7.643, -7.72], [-3.141, 7.642, -7.716], [0.003, 5.104, -5.89], [0.0, 3.21, -5.911], [-3.145, 5.104, -5.892], [-3.146, 3.211, -5.91], [3.145, 5.106, -5.889], [3.146, 3.211, -5.907], [-0.0, 0.007, -5.889], [-0.002, 8.308, -5.909], [-1.573, 2.55, -4.994], [4.718, 5.681, -4.994], [1.573, 7.647, -4.994], [1.573, 5.681, -4.994], [1.573, 2.55, -4.994], [-4.718, 5.681, -4.994], [-1.573, 7.647, -4.994], [-1.573, 5.681, -4.994], [1.573, 5.109, -3.178], [1.573, 3.217, -3.178], [-1.573, 5.109, -3.178], [-1.573, 3.217, -3.178], [4.718, 5.109, -3.178], [-1.573, 8.314, -3.178], [-4.718, 5.109, -3.178], [1.573, 8.314, -3.178], [0.0, 2.55, -2.27], [0.0, 0.584, -2.27], [-3.145, 2.55, -2.27], [3.145, 5.681, -2.27], [3.145, 2.55, -2.27], [-3.145, 5.681, -2.27], [0.0, 7.647, -2.27], [0.0, 5.681, -2.27], [3.145, 5.109, -0.454], [3.145, 3.217, -0.454], [0.0, 5.109, -0.454], [0.0, 3.217, -0.454], [0.0, 0.012, -0.454], [0.0, 8.314, -0.454], [-3.145, 5.109, -0.454], [-3.145, 3.217, -0.454], [1.573, 2.55, 0.454], [-4.718, 5.681, 0.454], [-1.573, 2.55, 0.454], [4.718, 5.681, 0.454], [-1.573, 7.647, 0.454], [-1.573, 5.681, 0.454], [1.573, 7.647, 0.454], [1.573, 5.681, 0.454], [4.718, 5.109, 2.27], [-1.573, 8.314, 2.27], [1.573, 5.109, 2.27], [1.573, 3.217, 2.27], [-4.718, 5.109, 2.27], [1.573, 8.314, 2.27], [-1.573, 5.109, 2.27], [-1.573, 3.217, 2.27], [3.145, 2.55, 3.178], [-3.145, 5.681, 3.178], [0.0, 2.55, 3.178], [0.0, 0.584, 3.178], [0.0, 7.647, 3.178], [0.0, 5.681, 3.178], [-3.145, 2.55, 3.178], [3.145, 5.681, 3.178], [0.0, 0.012, 4.994], [0.0, 8.314, 4.994], [3.145, 5.109, 4.994], [3.145, 3.217, 4.994], [-3.145, 5.109, 4.994], [-3.145, 3.217, 4.994], [0.0, 5.109, 4.994], [0.0, 3.217, 4.994], [-1.572, 7.65, 5.901], [-1.571, 5.687, 5.9], [1.573, 2.552, 5.896], [-4.718, 5.686, 5.898], [1.571, 7.649, 5.897], [1.572, 5.686, 5.902], [-1.571, 2.551, 5.895], [4.717, 5.685, 5.9], [-4.717, 5.112, 7.703], [-1.567, 5.115, 7.706], [4.719, 5.111, 7.706], [1.573, 5.112, 7.708], [-1.567, 3.219, 7.722], [1.569, 8.314, 7.727], [1.569, 3.218, 7.723], [-1.573, 8.314, 7.737], [-3.141, 5.691, 8.599], [0.0, 0.581, 8.607], [3.146, 5.685, 8.613], [3.15, 7.644, 8.601], [0.002, 5.69, 8.623], [0.002, 2.541, 8.618], [0.001, 7.649, 8.63], [-3.154, 7.647, 8.619], [-3.155, 5.124, 10.407], [3.157, 5.118, 10.422], [0.012, 10.211, 10.426], [-3.141, 3.24, 10.429], [0.007, 5.119, 10.431], [0.003, 3.241, 10.454], [0.003, 8.316, 10.493], [3.117, 3.235, 10.469], [4.731, 5.73, 11.243], [-4.713, 5.705, 11.228], [1.584, 5.719, 11.273], [-1.577, 5.721, 11.262], [-1.578, 2.575, 11.343], [1.612, 7.663, 11.352], [1.547, 2.501, 11.361], [-1.599, 7.668, 11.35], [-4.703, 5.588, 13.426], [-3.011, 2.835, 13.641], [1.714, 5.042, 13.502], [4.959, 5.586, 13.582], [-1.835, 5.304, 13.509], [-0.113, 3.001, 13.573], [-2.505, 8.063, 13.686], [0.514, 8.033, 14.117], [1.784, 2.205, 15.605], [0.524, -0.199, 16.118], [1.901, 5.553, 17.053], [-1.414, 8.215, 17.048], [-0.877, 1.779, 17.563], [-3.416, 3.538, 16.529], [3.869, 4.977, 18.926], [0.993, 7.749, 18.478], [2.133, 2.692, 19.045], [-0.93, 5.383, 18.607], [0.272, 9.988, 19.898], [3.168, 7.468, 20.21], [-1.431, 7.69, 20.176], [1.363, 5.162, 20.206]]}, "structure_relaxed_in_r2scan": {"lattice_angstrom": [[6.291, 5.098, 0.0], [-6.291, 5.098, 0.0], [3.623, -0.364, 38.773]], "species": ["Bi", "Bi", "Bi", "Bi", "Pd", "Bi", "Pd", "Pd", "Bi", "Pd", "Pd", "Bi", "Bi", "Pd", "N", "Al", "N", "N", "N", "Al", "Al", "Al", "Ga", "N", "Ga", "Ga", "N", "Ga", "N", "N", "N", "N", "Al", "N", "N", "Al", "Al", "Al", "N", "N", "N", "N", "Ga", "Ga", "Ga", "Ga", "Al", "N", "Al", "N", "Al", "N", "Al", "N", "Ga", "N", "Ga", "N", "Ga", "N", "Ga", "N", "Al", "N", "Al", "N", "Al", "N", "Al", "N", "Ga", "N", "Ga", "N", "Ga", "N", "Ga", "N", "Al", "N", "Al", "N", "Al", "N", "Al", "N", "Ga", "N", "Ga", "N", "Ga", "N", "Ga", "N", "Al", "N", "Al", "N", "Al", "N", "Al", "N", "Ga", "N", "Ga", "N", "Ga", "N", "Ga", "N", "Al", "N", "Al", "N", "Al", "N", "Al", "N", "Ga", "N", "Ga", "N", "Ga", "N", "Ga", "N", "Al", "Al", "Al", "Al", "N", "N", "N", "N", "N", "N", "N", "Ga", "N", "Ga", "Ga", "Ga", "Al", "Al", "Al", "N", "Al", "N", "N", "N", "N", "N", "N", "N", "Ga", "Ga", "Ga", "Ga", "Pd", "Pd", "Bi", "Bi", "Bi", "Pd", "Pd", "Bi", "Bi", "Pd", "Bi", "Bi", "Bi", "Bi", "Pd", "Pd", "Bi", "Bi", "Bi", "Bi", "Pd", "Pd"], "cartesian_positions_angstrom": [[-3.75, 3.738, -17.03], [-0.467, 1.116, -16.909], [-0.255, 4.638, -16.774], [-3.471, 7.153, -16.388], [-1.786, 2.922, -15.19], [2.825, 5.452, -15.28], [-5.039, 5.111, -15.038], [0.307, 5.366, -13.884], [-2.484, 5.383, -13.855], [3.213, 3.259, -13.576], [5.108, 5.505, -13.598], [-0.047, 8.078, -13.617], [0.434, 2.57, -13.496], [2.769, 7.052, -13.131], [3.146, 3.26, -11.348], [3.163, 5.13, -11.358], [-0.004, 8.33, -11.337], [0.013, 3.194, -11.313], [-3.169, 3.158, -11.307], [0.004, 5.065, -11.32], [-0.063, 10.199, -11.28], [-3.147, 4.996, -11.227], [-1.602, 7.644, -10.497], [-4.733, 5.682, -10.459], [-1.587, 2.53, -10.469], [1.613, 2.557, -10.456], [1.558, 5.664, -10.432], [1.557, 7.617, -10.455], [-1.564, 5.674, -10.424], [4.699, 5.688, -10.373], [-1.575, 8.288, -8.639], [-1.57, 3.206, -8.627], [1.572, 5.087, -8.613], [1.576, 3.194, -8.619], [1.558, 8.3, -8.623], [-4.732, 5.093, -8.615], [-1.563, 5.095, -8.604], [4.705, 5.084, -8.59], [-3.151, 5.671, -7.721], [-0.004, 0.576, -7.708], [0.003, 5.674, -7.706], [3.136, 5.676, -7.705], [-0.004, 2.54, -7.722], [3.142, 7.642, -7.728], [-0.007, 7.636, -7.72], [-3.142, 7.634, -7.72], [0.001, 5.102, -5.896], [0.001, 3.208, -5.901], [-3.147, 5.102, -5.901], [-3.146, 3.208, -5.904], [3.143, 5.104, -5.896], [3.147, 3.208, -5.902], [0.0, 0.005, -5.896], [-0.002, 8.306, -5.9], [-1.573, 2.55, -4.994], [4.718, 5.681, -4.994], [1.573, 7.647, -4.994], [1.573, 5.681, -4.994], [1.573, 2.55, -4.994], [-4.718, 5.681, -4.994], [-1.573, 7.647, -4.994], [-1.573, 5.681, -4.994], [1.573, 5.109, -3.178], [1.573, 3.217, -3.178], [-1.573, 5.109, -3.178], [-1.573, 3.217, -3.178], [4.718, 5.109, -3.178], [-1.573, 8.314, -3.178], [-4.718, 5.109, -3.178], [1.573, 8.314, -3.178], [0.0, 2.55, -2.27], [0.0, 0.584, -2.27], [-3.145, 2.55, -2.27], [3.145, 5.681, -2.27], [3.145, 2.55, -2.27], [-3.145, 5.681, -2.27], [0.0, 7.647, -2.27], [0.0, 5.681, -2.27], [3.145, 5.109, -0.454], [3.145, 3.217, -0.454], [0.0, 5.109, -0.454], [0.0, 3.217, -0.454], [0.0, 0.012, -0.454], [0.0, 8.314, -0.454], [-3.145, 5.109, -0.454], [-3.145, 3.217, -0.454], [1.573, 2.55, 0.454], [-4.718, 5.681, 0.454], [-1.573, 2.55, 0.454], [4.718, 5.681, 0.454], [-1.573, 7.647, 0.454], [-1.573, 5.681, 0.454], [1.573, 7.647, 0.454], [1.573, 5.681, 0.454], [4.718, 5.109, 2.27], [-1.573, 8.314, 2.27], [1.573, 5.109, 2.27], [1.573, 3.217, 2.27], [-4.718, 5.109, 2.27], [1.573, 8.314, 2.27], [-1.573, 5.109, 2.27], [-1.573, 3.217, 2.27], [3.145, 2.55, 3.178], [-3.145, 5.681, 3.178], [0.0, 2.55, 3.178], [0.0, 0.584, 3.178], [0.0, 7.647, 3.178], [0.0, 5.681, 3.178], [-3.145, 2.55, 3.178], [3.145, 5.681, 3.178], [0.0, 0.012, 4.994], [0.0, 8.314, 4.994], [3.145, 5.109, 4.994], [3.145, 3.217, 4.994], [-3.145, 5.109, 4.994], [-3.145, 3.217, 4.994], [0.0, 5.109, 4.994], [0.0, 3.217, 4.994], [-1.573, 7.648, 5.909], [-1.57, 5.687, 5.892], [1.574, 2.55, 5.902], [-4.717, 5.686, 5.889], [1.57, 7.647, 5.901], [1.572, 5.685, 5.895], [-1.572, 2.548, 5.897], [4.717, 5.684, 5.891], [-4.713, 5.111, 7.702], [-1.565, 5.112, 7.704], [4.719, 5.107, 7.704], [1.572, 5.109, 7.71], [-1.57, 3.215, 7.711], [1.567, 8.312, 7.718], [1.574, 3.215, 7.72], [-1.574, 8.31, 7.735], [-3.134, 5.693, 8.583], [-0.0, 0.584, 8.582], [3.147, 5.683, 8.598], [3.145, 7.64, 8.606], [0.003, 5.692, 8.608], [-0.0, 2.539, 8.615], [0.001, 7.648, 8.648], [-3.151, 7.646, 8.643], [-3.148, 5.125, 10.401], [3.158, 5.112, 10.418], [0.019, 10.204, 10.406], [-3.146, 3.241, 10.41], [0.01, 5.125, 10.428], [-0.004, 3.247, 10.427], [0.006, 8.313, 10.49], [3.118, 3.228, 10.485], [4.741, 5.733, 11.21], [-4.71, 5.723, 11.17], [1.591, 5.72, 11.259], [-1.574, 5.722, 11.252], [-1.581, 2.58, 11.336], [1.618, 7.672, 11.393], [1.527, 2.504, 11.369], [-1.589, 7.676, 11.406], [-4.703, 5.593, 13.379], [-2.987, 2.797, 13.534], [1.751, 5.06, 13.491], [5.005, 5.584, 13.525], [-1.779, 5.271, 13.493], [-0.086, 2.99, 13.547], [-2.228, 8.031, 13.818], [0.611, 8.021, 14.175], [1.897, 2.243, 15.555], [0.615, -0.119, 16.055], [1.88, 5.562, 17.11], [-1.431, 8.477, 17.116], [-0.796, 1.712, 17.636], [-3.446, 3.602, 16.954], [3.802, 5.077, 19.099], [0.81, 7.675, 18.599], [2.122, 2.749, 18.964], [-0.964, 5.378, 18.699], [0.173, 9.946, 20.12], [3.137, 7.615, 20.146], [-1.54, 7.693, 20.218], [1.336, 5.268, 20.328]]}}], "notes_on_the_results": {"notes": ["the search could add or remove atoms at the chemical potentials given, as if from a reservoir, and the interface energy includes what that gained; had the two crystals been their only source, with pure elements left over or the alloy's proportions shifted, the same cells would give 1.88 J/m², or less if those elements reacted in turn"]}, "run_times": ["structure search with the learned potential PET-MAD, 2 runs (180 atoms): 464 to 484 s each on 16 vCPUs (Intel Xeon).", "r²SCAN relaxation in our DFT code, 2 runs (180 atoms): 200 to 241 s each on 16 vCPUs (AMD EPYC).", "r²SCAN single point in our DFT code (180 atoms): 803 s on 16 vCPUs (AMD EPYC).", "r²SCAN single point in our DFT code (180 atoms): 312 s on 16 vCPUs (Intel Xeon)."]}